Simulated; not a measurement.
{"formula": "Li3Y3ZrO8", "space_group": "C222", "property": "orbital make-up of the electronic states", "method": {"name": "r²SCAN, with Löwdin's projections of the states", "program": "our DFT code", "known_error": "In our tests on 61 crystals, our DFT code and VASP agreed within 0.05 eV on a centre and 1 point on a share nine times in ten, but another choice of orbitals often changes a share by 10 to 60% of itself, and typically moves a centre by 0.1 eV, or by 0.3 for an early metal's d and 0.7 for a metal's p."}, "notes": ["Our DFT code projects the states on free atoms' orbitals, made orthogonal by Löwdin's method, and our own script averages over energy, so counts and shares are approximate.", "A shell's centre is the mean energy of the middle 80% of its filled states, over all its element's atoms, and its marks are the means around their 10% and 90% points. Its count includes its share of the bonds, so a formally empty shell has one too.", "What a shell has below the lowest energy that is counted, as in the 2s bands of N, O and F, is left out, so its count can be short.", "Energies are from the valence-band top, and states are counted down to −12 eV. A shell may have gaps between its marks, so its centre is a mean and needn't be a level. Weight in a distant band can pull a mark far out, and the centre too.", "The shares of the highest filled and the lowest empty state are means over any states that are degenerate with them. Those within 0.3 eV can differ, since a flatter band nearby can outweigh that state.", "The rest of the states lies in shells that aren't named, such as most elements' outer s, or in no orbital, as between the atoms. Most metals' empty p shells aren't projected on, so their neighbours' counts and shares take in part of that weight.", "The d shell of Y is wide enough to take in part of the neighbours' states, so its weight in the filled states can be too high.", "The remaining notes are on the crystal's structure and ground state.", "The gap in r²SCAN is typically 20 to 30% too narrow, by our tests."], "structure": {"cell": {"a": 6.171, "b": 10.579, "c": 6.069}, "sites": [["Li", "2a", 0, 0, 0], ["Li", "4k", 0.25, 0.25, 0.2413], ["Y", "2b", 0, 0.5, 0], ["Y", "4k", 0.25, 0.25, 0.7464], ["Zr", "2d", 0, 0, 0.5], ["O", "4g", 0, 0.2855, 0], ["O", "4h", 0, 0.2039, 0.5], ["O", "8l", 0.2244, 0.0308, 0.757]], "relaxed_in": "r²SCAN", "starting_structure": "a calculated one from the Materials Project"}, "values": {"filled_shells": {"Y 4d": {"electrons_per_atom": 1.3, "centre_eV": -2.3, "lower_mark_eV": -3.2, "upper_mark_eV": -1.2}, "Zr 4d": {"electrons_per_atom": 1.8, "centre_eV": -2.6, "lower_mark_eV": -3.2, "upper_mark_eV": -1.6}, "O 2p": {"electrons_per_atom": 5.0, "centre_eV": -1.67, "lower_mark_eV": -3.0, "upper_mark_eV": -0.5}}, "shares_within_0.3_eV_of_the_valence_band_top_percent": {"O 2p": 96, "Y 4d": 1, "the rest": 2}, "shares_within_0.3_eV_of_the_conduction_band_bottom_percent": {"Zr 4d": 42, "Y 4d": 39, "O 2p": 4, "the rest": 16}, "shares_of_the_highest_filled_state_percent": {"O 2p": 97, "Y 4d": 1, "the rest": 1}, "shares_of_the_lowest_empty_state_percent": {"Y 4d": 52, "Zr 4d": 46, "O 2p": 1, "the rest": 1}}, "ground_state": {"method": "r²SCAN", "program": "our DFT code", "energy_above_hull_meV_per_atom": 53, "magnetic_order": "none"}, "run_times": {"this_property": ["Our DFT code, r²SCAN single point with density of states (15 atoms, 100 k-points, 1,089-point k-mesh for the density of states): 42 s on 16 vCPUs (Intel Xeon)."]}}